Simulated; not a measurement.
{"formula": "Rh2TaAl", "space_group": "I4/mmm", "property": "relaxed structure and formation energy", "method": {"name": "r²SCAN", "program": "dft", "known_error": "On alloys and other crystals with few anions or none in our tests, it missed measured formation enthalpies by 0.05 eV per atom and volumes by 1.5% on average. Its competing phases and elements may have used any of our builds. Put on one zero, their energies agreed within 0.13 meV per atom in nine of ten, but about one magnetic run in fifty ended in another state."}, "notes": ["A learned potential took the relaxation's first steps, and DFT finished it. No distortion of lower symmetry was looked for, except any that an order of spins or orbitals brings, so the crystal may be unstable against one.", "The values with spin–orbit coupling rest on a further run, with no atom moved. All the others leave it out.", "The hull is built from a list of measured and predicted phases of these elements, in the same method. Most of those were relaxed by a learned potential and then loosely by DFT, which in a few left the potential's cell as it was.", "In our tests the cohesive energies of 22 transition metals missed by 0.4 eV per atom on average, and a compound carries its elements' errors in proportion.", "The states at the Fermi level are averaged over about 0.1 eV.", "The formation energy is relative to fcc Rh, bcc Ta and fcc Al."], "structure": {"cell": {"a": 4.051, "c": 7.179}, "sites": [["Rh", "4d", 0, 0.5, 0.25], ["Ta", "2a", 0, 0, 0], ["Al", "2b", 0, 0, 0.5]], "relaxed_in": "r²SCAN", "before_relaxation": {"source": "a calculated one from the Alexandria database", "space_group": "I4/mmm", "cell": {"a": 4.096, "c": 7.177}, "sites": [["Rh", "4d", 0, 0.5, 0.25], ["Ta", "2a", 0, 0, 0], ["Al", "2b", 0, 0, 0.5]]}}, "values": {"formation_energy_eV_per_atom": -0.823, "energy_above_hull_meV_per_atom": 40, "cohesive_energy_eV_per_atom": 6.43, "band_gap_eV": 0.0, "states_at_fermi_level_per_eV_per_atom": 0.33, "unenhanced_sommerfeld_coefficient_mJ_per_K2_per_mol_of_atoms": 0.79, "density_g_per_cm3": 11.66, "volume_Å3_per_atom": 14.73, "magnetic_order": "none", "formation_energy_with_spin_orbit_eV_per_atom": -0.826, "band_gap_with_spin_orbit_eV": 0.0, "states_at_fermi_level_with_spin_orbit_per_eV_per_atom": 0.27, "dimensions_of_bonding": 3, "is_polar": false, "nearest_neighbours_Å": {"Rh–Al": 2.71, "Rh–Ta": 2.71}, "neighbours": {"Rh": "4 Ta at 2.71 Å, 4 Al at 2.71 Å and 4 Rh at 2.86 Å [cuboctahedron]", "Ta": "8 Rh at 2.71 Å and 4 Al at 2.86 Å [cuboctahedron]", "Al": "8 Rh at 2.71 Å and 4 Ta at 2.86 Å [cuboctahedron]"}, "lowest_mixture_of_other_formulas": [{"formula": "TaRh3Al2", "space_group": "P4/mmm", "share_of_atoms": 0.75, "formation_energy_eV_per_atom": -0.972, "structure_is_from": "OQMD"}, {"formula": "TaRh2", "space_group": "I4_1/amd", "share_of_atoms": 0.15, "formation_energy_eV_per_atom": -0.633, "structure_is_from": "our own calculations"}, {"formula": "Ta3Rh", "space_group": "Pm-3n", "share_of_atoms": 0.1, "formation_energy_eV_per_atom": -0.364, "structure_is_by_analogy": true}], "energy_above_that_mixture_meV_per_atom": 37}, "notes_on_the_results": {"notes": ["The crystal lies 40 meV per atom above another structure of this formula, one from Alexandria in space group P4/mmm. That structure has a formation energy of −0.863 eV per atom and 14.4 Å³ per atom, and is listed with 4 atoms in its primitive cell. On its own mesh of k-points, that structure's gap is zero in r²SCAN.", "No lower state came from starting with parallel or opposed spins."]}, "run_times": {"relaxation_and_ground_state": ["The learned potential PET-MAD, first guess at the structure, which DFT may not use (4 atoms): 17 s on 4 vCPUs (AMD EPYC).", "r²SCAN single point, 8 runs: from 4 s (4 atoms, 576 k-points, light settings) to 20 s (8 atoms, 288 k-points, spin-polarised, light settings) on 4 vCPUs (Intel Xeon), summing to 77 s.", "r²SCAN relaxation (4 atoms, 9×9×9 k-mesh, 6 steps): 12 s on 4 vCPUs (Intel Xeon).", "r²SCAN relaxation (4 atoms, 3,456 k-points, 5 steps): 10 s on 16 vCPUs (Intel Xeon).", "r²SCAN single point with band energies (4 atoms, 800 k-points, bands at 301 k-points): 12 s on 4 vCPUs (Intel Xeon).", "r²SCAN single point with density of states (4 atoms, 14×14×14 k-mesh): 18 s on 4 vCPUs (Intel Xeon).", "r²SCAN+SOC single point with density of states (4 atoms, 14×14×14 k-mesh): 7 s on 16 vCPUs (AMD EPYC).", "Together these used 14 vCPU-minutes."]}}